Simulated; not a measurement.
{"material": "amorphous Ta₈₄Zr₁₆ oxide", "nominal_atomic_percent": {"O": 70.76, "Ta": 24.56, "Zr": 4.68}, "how_its_cells_were_made": "The learned potential PET-MAD-S 1.6 cooled 6 melts of about 98 atoms (starting temperature 4200 to 4500 K) at 92 to 99 K/ps, with its pressure corrected to DFT's, to 45% of their starting temperature, and then to 300 K in a few ps. VASP, in r²SCAN+rVV10 without spin, then relaxed each glass's atoms and volume at 0 K. Springs kept the hot anions from pairing. So fast a quench leaves more disorder than a real glass has, and the composition may really crystallise or unmix.", "cell": "Number 1 of 6. One cell's values scatter about the glass's.", "atoms_in_the_cell": {"O": 70, "Ta": 24, "Zr": 5}, "structure": {"method": "A learned potential's quench, last relaxed in r²SCAN+rVV10 by our DFT code.", "cubic_cell_side_angstrom": 10.994, "positions_angstrom": {"O": [[4.46, 10.51, 8.94], [9.42, 8.39, 1.69], [5.35, 7.99, 1.11], [2.7, 5.84, 5.09], [4.75, 9.13, 6.17], [6.53, 7.94, 4.67], [9.9, 2.34, 1.23], [2.97, 2.16, 8.18], [6.03, 4.2, 3.54], [3.97, 0.81, 6.33], [1.47, 6.64, 7.4], [7.18, 3.32, 6.0], [10.16, 10.89, 0.23], [9.12, 1.25, 9.03], [10.71, 1.76, 3.79], [7.48, 3.4, 0.1], [2.43, 8.89, 0.68], [7.17, 0.67, 0.36], [3.71, 0.87, 3.43], [9.55, 7.68, 10.28], [8.93, 3.69, 8.41], [9.69, 4.97, 10.91], [10.72, 7.42, 4.29], [5.09, 2.28, 1.86], [1.9, 7.28, 2.87], [1.71, 0.02, 9.94], [0.06, 5.2, 5.66], [1.37, 4.27, 0.26], [0.83, 4.12, 8.34], [0.62, 4.45, 3.07], [0.56, 0.92, 7.55], [4.24, 3.31, 5.07], [4.06, 6.92, 7.3], [4.75, 6.67, 3.14], [8.98, 4.07, 3.91], [3.93, 9.2, 3.26], [7.02, 9.51, 2.44], [7.59, 8.48, 6.85], [2.11, 8.75, 8.68], [3.2, 4.84, 9.26], [1.29, 6.75, 9.89], [4.05, 10.86, 0.56], [10.4, 9.69, 8.76], [0.44, 9.98, 2.65], [0.01, 6.52, 1.47], [3.17, 6.26, 0.9], [9.86, 3.05, 6.22], [6.31, 7.14, 8.39], [5.68, 5.78, 5.58], [7.24, 6.35, 10.92], [3.13, 4.47, 2.74], [7.28, 1.66, 3.5], [5.36, 2.24, 9.58], [1.5, 1.18, 1.65], [5.78, 10.94, 4.58], [6.49, 1.14, 7.46], [0.4, 2.27, 9.96], [1.42, 2.85, 5.47], [9.73, 6.27, 8.01], [4.17, 7.83, 9.86], [8.39, 6.15, 5.52], [8.95, 0.04, 2.54], [2.36, 8.56, 5.3], [1.99, 0.0, 5.25], [8.47, 0.58, 5.68], [3.2, 2.46, 0.02], [7.82, 6.55, 2.43], [10.68, 8.18, 6.58], [7.15, 9.17, 10.36], [8.86, 9.27, 4.45]], "Ta": [[6.45, 7.73, 2.85], [10.83, 0.36, 9.34], [1.31, 7.09, 5.55], [7.68, 10.9, 4.11], [8.97, 7.97, 5.76], [4.78, 1.12, 8.1], [2.09, 3.3, 9.72], [5.72, 7.51, 6.55], [10.33, 4.62, 7.42], [10.66, 0.9, 2.13], [3.35, 1.22, 1.53], [6.18, 2.17, 0.26], [9.08, 6.56, 0.64], [1.98, 1.44, 6.46], [10.76, 3.57, 4.46], [3.53, 7.86, 1.85], [2.88, 6.67, 8.83], [3.71, 10.12, 4.91], [1.66, 5.35, 1.7], [6.15, 7.65, 10.17], [4.16, 5.0, 4.24], [7.4, 4.66, 4.78], [0.09, 8.2, 2.63], [3.0, 9.71, 10.01]], "Zr": [[10.96, 7.74, 8.71], [8.36, 10.03, 0.79], [8.36, 1.94, 7.16], [5.37, 2.0, 3.99], [9.43, 3.1, 10.42]]}}, "density": {"method": "The volume that VASP's r²SCAN+rVV10 gave after the learned potential's quench.", "known_error": "It was 4% from the measured density (root mean square) in 45 oxide glasses and dense films.", "g_per_cm3": 7.4}, "thermal_conductivity": {"method": "Calculated by the harmonic theory of Allen and Feldman, in r²SCAN+rVV10 without spin, by our plane-wave PAW DFT code. That relaxed the cell's atoms again at its volume, to 0.003 eV/Å, and found its force constants by perturbation theory, at 500 eV and Γ. They were interpolated to 4×4×4 wavevectors, with the long-ranged forces of the Born charges. A mode's diffusivity sums its couplings to the others by the heat flux, and we gave that sum's delta function a Gaussian's standard deviation of 1.1 meV, which is four spacings of the lower half of the modes. The modes have Bose–Einstein statistics, and the structure is frozen at every temperature. Anharmonicity, the long free paths of sound waves, any electrons' heat and a film's interfaces are left out.", "known_error": "It usually reads low, and it failed its check on films. For about 55 bulk oxide glasses at room temperature, it gave a median 0.8 of the measured value, and 0.65 to 1.1 for eight in ten. About a quarter of those were measured as diffusivities, which we multiplied by our own heat capacities. For 19 oxide and nitride films the median was 0.8 too, but that range was 0.5 to 1.6, and it predicted the changes between one laboratory's films no better than assuming none. In–Zn and In–Ga–Zn oxides read 0.45 to 0.75, and no oxide of Hf or Zr could be checked. Other temperatures are nearly unchecked, and the cold values can be much lower still, as Si₃N₄'s was at 100 K.", "at_300_k_w_per_m_k": 0.749, "along_x_y_and_z_at_300_k_w_per_m_k": [0.776, 0.735, 0.737], "by_temperature_w_per_m_k": {"100 K": 0.384, "150 K": 0.52, "200 K": 0.62, "250 K": 0.694, "300 K": 0.749, "400 K": 0.824, "500 K": 0.868, "600 K": 0.896}}, "dielectric_response": {"method": "Perturbation theory in r²SCAN+rVV10 by our DFT code, on a shifted 2×2×2 mesh, with the ions' part from the harmonic modes at Γ. One soft mode can dominate that part in a cell.", "known_error": "These weren't themselves checked against measurements. In 356 oxide cells both constants were a median 2% above those of a method in VASP, whose static constant erred by about 25% against measured oxides. That one was 1.6 to 1.8 times too high for five of nine films with much La or Zr, and only 0.4 to 0.6 of the four highest measured constants, those of Nb₂O₅, SrTa₂O₆, LaLuO₃ and a bismuth borate.", "electronic_dielectric_constant": 4.44, "static_dielectric_constant": 20.6, "mean_born_charges_e": {"O": -2.53, "Ta": 6.2, "Zr": 5.66}}, "run_times": ["r²SCAN+rVV10 relaxation, perturbation theory with a field and Allen–Feldman sums in our DFT code (99 atoms): 596 s on 16 vCPUs (AMD EPYC)."]}